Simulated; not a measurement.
{"material": "amorphous Al₇₄La₁₉Si₇ oxide", "family": "amorphous high-κ oxides", "design": {"base": "Al", "second": "La", "second_percent": 19, "third": "Si", "third_percent": 7, "fourth": null, "fourth_percent": 0, "nitrogen": 0}, "nominal_atomic_percent": {"Al": 29.19, "La": 7.5, "O": 60.55, "Si": 2.76}, "method": "The learned potential PET-MAD-S 1.6 cooled 6 melts of about 101 atoms (starting temperature 3100 to 3400 K) at 69 to 75 K/ps, with its pressure corrected to DFT's, to 45% of their starting temperature, and then to 300 K in a few ps. r²SCAN+rVV10 then relaxed each glass's atoms and volume at 0 K. Springs kept the hot anions from pairing. So fast a quench leaves more disorder than a real glass has, and the composition may really crystallise or unmix. VASP then calculated the cells in r²SCAN+rVV10 at one k-point, without spin. A cell counts as relaxed if no force is over 0.15 eV/Å. A learned potential proposes how the ions follow a strain or a field, and directions in which it slides are pinned. That can leave one cell's modulus a fifth too high. The moduli are Voigt's averages, an upper bound. Neighbours are counted within 1.32 times the cation's usual distance to its three nearest anions, and their means are over the cations. The mean bond length averages each kind of bond's median. The formation energy is from the elements' crystals and molecules, whose runs had their own cutoff and k-meshes, with no correction. ε∞ and the Born charges are plain r²SCAN's. The spectrum is VASP's r²SCAN+U, with a U of 3 eV on La's 4f shell, in Dudarev's form. It is of independent electrons on a 2×2×2 mesh, with the empty bands raised by HSE06's shift from r²SCAN+U's levels. Tauc's line is fitted where α is 30,000 to 200,000 per cm, and no gap is given where it ends well below the cells' lowest transitions. The index is at 633 nm, from ε∞ in a finite field, with that spectrum's dispersion.", "check_against_measurements": {"summary": "Against measurements on dense films and bulk glasses of oxides and oxynitrides, this method's mean error, and its root-mean-square error in a change, were: density 1% low and 5% (45 cases); Young's modulus 18% low and 21% (29 cases); index 1% high and 3% (34 cases); dielectric constant κ 3% low and 37% (76 cases); Tauc gap 13% low and 23% (31 cases, and 1 with no value). Over amorphous materials of all sorts, they were 1% high and 2% for 50 bond lengths, and 1% high and 13% for 53 coordination numbers. No formation energy or thermal conductivity was compared. Those cases had no U on La, so the Tauc gap and the index with it haven't been compared with measurements.", "properties": {"density": {"bar": "met", "least_change_taken_as_resolved": "12%"}, "Young's modulus": {"bar": "missed, with an error in a change of 21% (23% among films), against a bar of 11% and 64% for predicting no change", "least_change_taken_as_resolved": "26%"}, "refractive index": {"bar": "missed, with an error in a change of 4.1% among films, against a bar of 3.5% and 19% for predicting no change", "least_change_taken_as_resolved": "7%"}, "dielectric constant κ": {"bar": "missed, with an error in a change of 37% (45% among films), against a bar of 15% and 90% for predicting no change", "least_change_taken_as_resolved": "57%"}, "Tauc gap": {"bar": "missed, with an error in a change of 23%, against a bar of 9% and 39% for predicting no change", "least_change_taken_as_resolved": "26%"}, "mean bond length": {"bar": "missed, with an error in a change of 2.7% among films, against a bar of 2% and 22% for predicting no change", "least_change_taken_as_resolved": "4%"}, "mean coordination number": {"bar": "missed, with an error in a change of 13% (15% among films), against a bar of 10% and 69% for predicting no change", "least_change_taken_as_resolved": "17%"}}}, "density_g_per_cm3": {"mean": 3.883, "standard_error": 0.044, "cells": 6}, "youngs_modulus_gpa": {"mean": 121.149, "standard_error": 4.039, "cells": 6}, "refractive_index": {"mean": 1.752, "standard_error": 0.007, "cells": 4}, "static_dielectric_constant": {"mean": 12.09, "standard_error": 0.532, "cells": 4}, "tauc_gap_ev": {"mean": 6.046, "standard_error": 0.043, "cells": 4}, "mean_coordination": {"mean": 4.929, "standard_error": 0.06, "cells": 6}, "mean_bond_length_angstrom": {"mean": 1.994, "standard_error": 0.008, "cells": 6}, "formation_energy_ev_per_atom": {"mean": -3.325, "standard_error": 0.007, "cells": 6}, "reuss_lower_bound_on_youngs_modulus_gpa": 110.953, "neighbours": {"Al": {"O": {"number": 4.412, "median_distance_angstrom": 1.795}}, "La": {"O": {"number": 7.311, "median_distance_angstrom": 2.54}}, "O": {"Al": {"number": 2.128, "median_distance_angstrom": 1.795}, "La": {"number": 0.896, "median_distance_angstrom": 2.54}, "Si": {"number": 0.185, "median_distance_angstrom": 1.629}}, "Si": {"O": {"number": 4.0, "median_distance_angstrom": 1.629}}}, "spectrum": {"note": "Near and below the gap it includes the defect states that so fast a quench leaves.", "photon_energy_ev": [5.0, 5.5, 6.0, 6.5, 7.0, 7.5, 8.0, 8.5, 9.0], "epsilon_2": [0.0, 0.003, 0.039, 0.142, 0.438, 0.909, 1.647, 2.23, 2.645]}, "notes_on_the_results": {"remarks": ["HSE06's highest filled and lowest empty levels at Γ, which may be a defect's, lie 5.57, 5.30, 5.48, 5.51 eV apart in the cells. It puts the six levels on each side of the gap 1.18 eV further apart, on average, than r²SCAN+U does.", "Tauc's line is fitted to the cells' mean r²SCAN+U spectrum of independent electrons, raised by that much, where α is 30,000 to 200,000 cm⁻¹. α first reaches 10,000 cm⁻¹ at 6.20 eV and 100,000 cm⁻¹ at 7.20 eV.", "The cells' own indices are 1.753, 1.741, 1.771, 1.742, and those cells' mean density is 3.917 g/cm³."]}, "run_times": ["melt and quench on the learned potential PET-MAD-S 1.6 (with VASP's single points, to correct its pressure), 6 runs (99 to 104 atoms): 3,023 to 7,752 s each on 4 vCPUs (AMD EPYC).", "r²SCAN+rVV10 relaxation in VASP, 6 runs (99 to 104 atoms): 223 to 892 s each on 16 vCPUs (AMD EPYC).", "r²SCAN response to a field in VASP, 4 runs (99 to 104 atoms): 893 to 1,192 s each on 16 vCPUs (AMD EPYC, Intel Xeon).", "r²SCAN+rVV10 force constants in VASP, 4 runs (99 to 104 atoms): 502 to 995 s each on 16 vCPUs (AMD EPYC).", "r²SCAN+rVV10 elastic constants in VASP, 6 runs (99 to 104 atoms): 426 to 1,686 s each on 16 vCPUs (AMD EPYC, Intel Xeon).", "HSE06 levels in VASP, 4 runs (99 to 104 atoms): 95 to 282 s each on 16 vCPUs (AMD EPYC, Intel Xeon).", "r²SCAN+U levels in VASP, 4 runs (99 to 104 atoms): 134 to 245 s each on 4 vCPUs (AMD EPYC).", "r²SCAN+U optical spectrum in VASP, 4 runs (99 to 104 atoms): 413 to 965 s each on 16 vCPUs (AMD EPYC, Intel Xeon)."]}